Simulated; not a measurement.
{"material": "amorphous Hf₀.₈Ca₀.₂O₁.₈ on GaN", "family": "amorphous insulators on GaN and silicon carbide", "design": {"channel": "GaN", "host": "Hf", "guest": "Ca", "share": 0.2, "nitrogen": 0}, "what": "one cell of amorphous Hf₀.₈Ca₀.₂O₁.₈", "formula": "Ca7Hf28O63", "method": "Quenched from the melt with the learned potential PET-MAD, which also gave the vibrations, and relaxed with its cell in r²SCAN (our DFT code). The gap with vibrations is from one snapshot, so its difference from the gap at rest is noisy. A gap is at Γ. It passes over one filled level for every 20 anions, and up to as many empty ones that are spread over fewer than ten atoms. The optical permittivity is from r²SCAN in VASP.", "check_against_measurements": {"summary": "Barriers for holes were compared with 18 photoemission values from three groups, mostly of simple oxides on GaN. A change of insulator within one group's values was 0.63 eV off, against 1.03 eV for predicting no change, but among the metal oxides alone it was hardly better than predicting no change. Barriers for electrons failed the same check (1.6 eV off, no better than no change), and oxynitrides, the interface's own dipole and the other properties are unchecked.", "properties": {"barrier for holes": {"bar": "missed, with an error in a change of 0.63 eV, where 0.5 was allowed and predicting no change gives 1.03", "least_change_taken_as_resolved": "0.65 eV"}}, "failed": {"barrier for electrons": "an error in a change of 1.63 eV, against a bar of 0.50 and 1.60 for predicting no change"}}, "caveats": ["The hybrid's gaps of these glasses can miss those of real films by about 2 eV either way. Silica's is 9.9 eV against a measured 8.9 (Afanas'ev and Stesmans, 2000), and MgO's barriers on GaN are 2.3 eV for holes and 0.1 for electrons, against a measured 1.2 and 2.8 (Supardan and colleagues, 2019)."], "caution": "Some of these results are doubtful; see the notes after them.", "quench_ps": 13.8, "partly_crystallised": false, "density_g_cm3": 7.852, "optical_permittivity_zz": 3.851, "gap_ev": {"r2scan": 4.708, "hse06": 5.777, "dielectric_dependent_pbe0": 6.618, "dielectric_dependent_pbe0_with_vibrations": 6.35}, "cations": {"Ca": {"anions_around": 6.143, "median_bond_angstrom": 2.365}, "Hf": {"anions_around": 6.214, "median_bond_angstrom": 2.096}}, "largest_force_left_ev_angstrom": 0.021, "structure_from_learned_potential": {"lattice_angstrom": [[10.993, 0.0, 0.0], [0.0, 10.993, 0.0], [0.0, 0.0, 10.993]], "sites_fractional": [["O", 0.1605, 0.3596, 0.62], ["Hf", 0.8309, 0.3529, 0.5101], ["Ca", 0.0713, 0.5515, 0.6353], ["O", 0.7272, 0.7379, 0.1088], ["Hf", 0.2271, 0.4954, 0.8644], ["Hf", 0.6776, 0.2647, 0.7457], ["O", 0.05, 0.9528, 0.5931], ["O", 0.402, 0.7342, 0.2993], ["Hf", 0.6836, 0.847, 0.7695], ["O", 0.8966, 0.6627, 0.6732], ["O", 0.799, 0.5521, 0.9174], ["O", 0.089, 0.7104, 0.4993], ["O", 0.5856, 0.4432, 0.0574], ["O", 0.8034, 0.9119, 0.6312], ["Hf", 0.6511, 0.6523, 0.4532], ["Hf", 0.3112, 0.6783, 0.1411], ["O", 0.2545, 0.0643, 0.7058], ["O", 0.1567, 0.1059, 0.1236], ["O", 0.0868, 0.4281, 0.2515], ["Ca", 0.9718, 0.2371, 0.1615], ["O", 0.0737, 0.13, 0.8696], ["Hf", 0.6771, 0.3491, 0.2014], ["O", 0.0232, 0.8733, 0.1305], ["O", 0.4104, 0.5177, 0.888], ["O", 0.9378, 0.2052, 0.5851], ["O", 0.4096, 0.0869, 0.5554], ["O", 0.4696, 0.7125, 0.0432], ["O", 0.5227, 0.3061, 0.3001], ["O", 0.6161, 0.961, 0.9231], ["Hf", 0.7423, 0.5573, 0.7321], ["O", 0.6297, 0.6839, 0.8498], ["Hf", 0.1627, 0.945, 0.2035], ["O", 0.8333, 0.7126, 0.4164], ["Hf", 0.6296, 0.6167, 0.0172], ["O", 0.108, 0.3333, 0.024], ["O", 0.365, 0.5151, 0.2138], ["O", 0.6914, 0.2031, 0.5723], ["Hf", 0.3057, 0.2492, 0.645], ["Ca", 0.9548, 0.0025, 0.7712], ["O", 0.7071, 0.1771, 0.1465], ["O", 0.6208, 0.2403, 0.9254], ["Hf", 0.2337, 0.9918, 0.5245], ["Hf", 0.4726, 0.3513, 0.9155], ["O", 0.4745, 0.2174, 0.7537], ["Hf", 0.6757, 0.0247, 0.5215], ["Hf", 0.44, 0.4637, 0.3777], ["O", 0.8299, 0.9852, 0.0743], ["Hf", 0.2149, 0.1728, 0.964], ["O", 0.0405, 0.4813, 0.839], ["O", 0.7251, 0.5047, 0.5442], ["Hf", 0.7225, 0.0975, 0.9791], ["Hf", 0.9841, 0.0839, 0.4614], ["O", 0.6089, 0.5316, 0.3176], ["O", 0.823, 0.3807, 0.7122], ["O", 0.5683, 0.0674, 0.3751], ["O", 0.3662, 0.0544, 0.9334], ["Hf", 0.4159, 0.1821, 0.3881], ["Hf", 0.2364, 0.395, 0.1535], ["O", 0.2845, 0.2988, 0.3061], ["Hf", 0.4517, 0.8967, 0.0027], ["O", 0.5272, 0.9328, 0.1688], ["O", 0.6016, 0.4328, 0.7718], ["Hf", 0.1345, 0.3467, 0.4242], ["O", 0.1779, 0.7174, 0.2693], ["Ca", 0.9927, 0.6074, 0.3048], ["O", 0.3266, 0.0206, 0.3326], ["Hf", 0.2633, 0.6891, 0.4314], ["Ca", 0.7175, 0.9841, 0.2407], ["O", 0.2088, 0.559, 0.0395], ["Ca", 0.444, 0.653, 0.7216], ["Hf", 0.4664, 0.8979, 0.3367], ["Hf", 0.9262, 0.7876, 0.5499], ["O", 0.4098, 0.3269, 0.5131], ["O", 0.0194, 0.2169, 0.3498], ["O", 0.9613, 0.6427, 0.0929], ["O", 0.4639, 0.606, 0.4977], ["Hf", 0.9485, 0.4928, 0.0025], ["O", 0.5944, 0.986, 0.6812], ["O", 0.2769, 0.3154, 0.8253], ["Hf", 0.88, 0.8076, 0.0408], ["O", 0.2487, 0.509, 0.4356], ["O", 0.3364, 0.8424, 0.5094], ["O", 0.8267, 0.0162, 0.4116], ["O", 0.2014, 0.174, 0.4946], ["Ca", 0.0052, 0.288, 0.7619], ["O", 0.7843, 0.3276, 0.343], ["O", 0.9812, 0.4492, 0.4743], ["O", 0.8451, 0.8474, 0.8652], ["O", 0.8087, 0.1463, 0.8256], ["O", 0.4396, 0.8526, 0.8132], ["O", 0.2902, 0.8616, 0.0939], ["O", 0.1066, 0.965, 0.3769], ["Hf", 0.4277, 0.0284, 0.7538], ["O", 0.6517, 0.7074, 0.6391], ["O", 0.2431, 0.6079, 0.7314], ["O", 0.8443, 0.3875, 0.104], ["O", 0.3533, 0.294, 0.0452], ["O", 0.6172, 0.8463, 0.4277]]}, "structure_after_r2scan": {"lattice_angstrom": [[10.828, -0.284, 0.222], [-0.284, 10.893, -0.092], [0.222, -0.092, 11.284]], "sites_fractional": [["O", 0.1618, 0.3546, 0.6277], ["Hf", 0.8228, 0.3462, 0.5051], ["Ca", 0.0758, 0.5473, 0.6477], ["O", 0.7209, 0.7048, 0.0837], ["Hf", 0.2327, 0.489, 0.8826], ["Hf", 0.6725, 0.2516, 0.7397], ["O", 0.0481, 0.9454, 0.587], ["O", 0.4012, 0.7493, 0.3005], ["Hf", 0.6775, 0.854, 0.7749], ["O", 0.8947, 0.6568, 0.6789], ["O", 0.7733, 0.5308, 0.8974], ["O", 0.0903, 0.6991, 0.5036], ["O", 0.5892, 0.4298, 0.0579], ["O", 0.8024, 0.9065, 0.6309], ["Hf", 0.653, 0.6577, 0.4525], ["Hf", 0.3168, 0.6764, 0.1468], ["O", 0.245, 0.0541, 0.7012], ["O", 0.1339, 0.0522, 0.1113], ["O", 0.1026, 0.4273, 0.2683], ["Ca", 0.9607, 0.2933, 0.1813], ["O", 0.0712, 0.1358, 0.8667], ["Hf", 0.6858, 0.3907, 0.2038], ["O", 0.9712, 0.8286, 0.1861], ["O", 0.4216, 0.5118, 0.9204], ["O", 0.9503, 0.2146, 0.5661], ["O", 0.4114, 0.0827, 0.5579], ["O", 0.4707, 0.7239, 0.0441], ["O", 0.5366, 0.3048, 0.3005], ["O", 0.6139, 0.9686, 0.9195], ["Hf", 0.7263, 0.5526, 0.7167], ["O", 0.6246, 0.6812, 0.8331], ["Hf", 0.1341, 0.9029, 0.2083], ["O", 0.8381, 0.7088, 0.4224], ["Hf", 0.6003, 0.6007, 0.9902], ["O", 0.1218, 0.3093, 0.0504], ["O", 0.3754, 0.5191, 0.2227], ["O", 0.6955, 0.1948, 0.5677], ["Hf", 0.3023, 0.2445, 0.6493], ["Ca", 0.9675, 0.995, 0.7685], ["O", 0.7542, 0.2365, 0.108], ["O", 0.6143, 0.2232, 0.9169], ["Hf", 0.2392, 0.9793, 0.5238], ["Hf", 0.4683, 0.3328, 0.9151], ["O", 0.4686, 0.2065, 0.7517], ["Hf", 0.6791, 0.0061, 0.521], ["Hf", 0.439, 0.4564, 0.3795], ["O", 0.8185, 0.0026, 0.0904], ["Hf", 0.1992, 0.1558, 0.9806], ["O", 0.0419, 0.4641, 0.86], ["O", 0.7149, 0.4971, 0.5346], ["Hf", 0.7366, 0.1058, 0.9713], ["Hf", 0.9972, 0.0803, 0.4563], ["O", 0.618, 0.5332, 0.3147], ["O", 0.8163, 0.3792, 0.6972], ["O", 0.5806, 0.0719, 0.379], ["O", 0.354, 0.0473, 0.9257], ["Hf", 0.4245, 0.1792, 0.3971], ["Hf", 0.2486, 0.386, 0.1637], ["O", 0.2989, 0.302, 0.3183], ["Hf", 0.4462, 0.9055, 0.9989], ["O", 0.537, 0.9652, 0.1479], ["O", 0.5911, 0.4173, 0.7696], ["Hf", 0.1331, 0.3409, 0.4341], ["O", 0.1753, 0.7119, 0.273], ["Ca", 0.9857, 0.5984, 0.3085], ["O", 0.345, 0.0079, 0.3479], ["Hf", 0.2683, 0.6858, 0.431], ["Ca", 0.7457, 0.0995, 0.254], ["O", 0.2109, 0.5496, 0.0565], ["Ca", 0.4288, 0.6808, 0.6916], ["Hf", 0.4926, 0.9105, 0.3077], ["Hf", 0.9311, 0.7796, 0.5547], ["O", 0.4163, 0.3249, 0.5194], ["O", 0.0351, 0.2039, 0.3359], ["O", 0.9777, 0.7074, 0.9775], ["O", 0.46, 0.6113, 0.4851], ["Hf", 0.9246, 0.5388, 0.9806], ["O", 0.5935, 0.9895, 0.6831], ["O", 0.2856, 0.3182, 0.8297], ["Hf", 0.8559, 0.8252, 0.0491], ["O", 0.2514, 0.5044, 0.4469], ["O", 0.3196, 0.8207, 0.549], ["O", 0.8322, 0.0188, 0.4125], ["O", 0.2039, 0.1669, 0.4971], ["Ca", 0.9919, 0.2833, 0.7585], ["O", 0.7916, 0.3115, 0.333], ["O", 0.9819, 0.4459, 0.4777], ["O", 0.8281, 0.8794, 0.8742], ["O", 0.8155, 0.151, 0.8134], ["O", 0.4422, 0.8493, 0.8157], ["O", 0.282, 0.852, 0.0965], ["O", 0.1169, 0.9532, 0.3777], ["Hf", 0.4173, 0.021, 0.7502], ["O", 0.646, 0.7046, 0.6288], ["O", 0.2468, 0.5984, 0.7522], ["O", 0.8652, 0.4799, 0.1454], ["O", 0.3548, 0.2746, 0.0518], ["O", 0.6152, 0.8455, 0.425]]}, "notes_on_the_results": {"known_limit": "Against 12 measured cases on GaN and SiC, ten of this method's conduction edges were within about 0.8 eV, as often high as low. MgO's was about 3 eV too low, and that of an oxide of Al and Ti 1.5 eV too high. So a change in the barrier for electrons between insulators was no better than predicting none. "}, "run_times": ["r²SCAN and HSE06 on the channel's crystal in our DFT code (4 atoms): 11 s on 16 vCPUs (Intel Xeon).", "melt, quench and vibrations of the glass with PET-MAD, 6 runs (98 atoms): 2,226 to 2,984 s each on 4 vCPUs (AMD EPYC).", "r²SCAN relaxation of the glass in our DFT code, 6 runs (98 atoms): 132 to 1,008 s each on 16 vCPUs (AMD EPYC, Intel Xeon).", "levels of the glass in our DFT code, once with HSE06 and twice with dielectric-dependent PBE0, 6 runs (98 atoms): 414 to 530 s each on 16 vCPUs (AMD EPYC).", "melt and quench of the insulator on the channel with PET-MAD, 10 runs (289 atoms): 1,021 to 2,024 s each on 16 vCPUs (AMD EPYC, Intel Xeon).", "r²SCAN relaxation of the stack in our DFT code, 10 runs (379 atoms): 470 to 674 s each on 16 vCPUs (AMD EPYC, Intel Xeon)."]}